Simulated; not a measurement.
{"formula": "As2SeS2", "space_group": "P2_1/c", "property": "point defect", "of": {"defect": "Ge on As's site", "site": ["As", "4e", 0.2881, 0.673, 0.9833]}, "method": {"name": "HSE06 supercell at one k-point, with the atoms held where r²SCAN+rVV10 left them after a search in PBEsol, and corrected for its size", "program": "VASP 6.6.1, with our DFT code for the band gap and the permittivities, and pydefect 0.10.1 for the correction", "known_error": "Twenty donors' levels were 0.13 eV from measured ones on average, but the eight deeper than 0.1 eV were 0.3 off and the worst 1.2."}, "notes": ["Only the nearest neighbours are listed, so longer bonds may be left out.", "The remaining notes are on the crystal's structure and ground state.", "The gap in r²SCAN+rVV10 is typically 20 to 30% too narrow, by our tests."], "caution": "Some of these results are doubtful; see the notes after them.", "values": {"host_band_gap_eV": 1.79, "stable_charges": [1, 0, -1], "transition_levels": [{"charges": "+1/0", "above_valence_band_eV": 0.43, "below_conduction_band_eV": 1.36}, {"charges": "0/-1", "above_valence_band_eV": 0.73, "below_conduction_band_eV": 1.07}]}, "structure": {"cell": {"a": 4.483, "b": 9.458, "c": 11.921, "beta": 107.48}, "sites": [["As", "4e", 0.053, 0.1288, 0.2785], ["As", "4e", 0.2881, 0.673, 0.9833], ["Se", "4e", 0.1802, 0.0825, 0.6633], ["S", "4e", 0.0602, 0.7044, 0.5987], ["S", "4e", 0.3688, 0.6313, 0.3831]], "relaxed_in": "r²SCAN+rVV10", "starting_structure": "a calculated one from the Alexandria database"}, "ground_state": {"method": "r²SCAN+rVV10", "program": "our DFT code", "energy_above_hull_meV_per_atom": 20, "magnetic_order": "none"}, "notes_on_the_results": {"notes": ["Charges from +1 to −1 were calculated, in a supercell of 60 atoms whose images lie 9.5 Å apart. There, at one mean-value k-point, away from Γ, VASP relaxed ten defect structures with PBEsol, and then, with r²SCAN+rVV10, the best at each charge that the defect held. A relaxation stops, often at its first step in the second functional, once it is predicted to gain under 4 meV more in the first or 8 meV in the second, and that gain is counted. One that runs out of steps may have up to 50 meV left. The size correction (after Kumagai and Oba) uses a static permittivity of 7.8 to 15.4 by axis. Of two sites it is on the one that is lowest at a charge of −1, by 0.08 eV in PBEsol. Its other charges were started only there, and on another site its levels may differ.", "VASP then ran HSE06 on four of the defect's structures and on the perfect cell, with the atoms held. Those are the states that were stable in r²SCAN or might become so, and the hybrid hasn't tested any other charge. The valence-band top is the perfect cell's highest level, moved by r²SCAN's step from its k-point to the true top, and the gap of 1.8 eV is HSE06's by our DFT code.", "As the Fermi level rises through the gap, the defect's charge goes from +1 to 0, then −1. (+1/0) lies 0.43 eV above the valence-band top and 1.36 eV below the conduction-band bottom. (0/−1) lies 0.73 eV above the valence-band top and 1.07 eV below the conduction-band bottom.", "Counting from the valence-band top, the study from r²SCAN+rVV10's energies, in the same gap, has (+1/0) at 0.34 eV; (0/−1) at 0.73 eV.", "At a charge of −1, it has 2 S at 2.36 to 2.38 Å and 1 Se at 2.55 Å, where As had 2 S at 2.26 to 2.29 Å and 1 Se at 2.45 Å. At a charge of 0, with one unpaired electron and 68% of the atoms' spin on one Ge, one S and one Se, it has 2 S at 2.26 to 2.29 Å and 1 Se at 2.43 Å, where As had 2 S at 2.26 to 2.29 Å and 1 Se at 2.45 Å. At a charge of +1, it has 2 S at 2.20 to 2.26 Å and 2 Se at 2.37 to 2.55 Å, where As had 2 S at 2.26 to 2.29 Å and 1 Se at 2.45 Å, and lies 0.8 Å off the site, and one Se atom has moved 0.8 Å towards the defect's site.", "The remaining notes are on the crystal's structure and ground state.", "The crystal lies 20 meV per atom above another structure of this formula, one from our own calculations in space group P2_1/c too but with its atoms arranged differently."]}, "run_times": {"this_property": ["Our DFT code, r²SCAN single point, 2 runs (20 atoms): 12 s (20 k-points) and 32 s (84 k-points) on 4 vCPUs (Intel Xeon 6975P-C).", "Our DFT code, r²SCAN single point with band energies, 2 runs (20 atoms, 20 k-points): 24 s (bands at 19 k-points) and 32 s (bands at 63 k-points) on 4 vCPUs.", "Our DFT code, r²SCAN single point with band energies (20 atoms, 48 k-points, bands at 4 k-points): 7 s on 16 vCPUs (AMD EPYC).", "Our DFT code, HSE06 single point with band energies (20 atoms, 45 k-points, bands at 2 k-points): 4.6 min on 32 vCPUs (AMD EPYC).", "Our DFT code, r²SCAN DFPT Γ-point phonons, permittivity and Born charges with their ground state (20 atoms, 48 k-points, further k-points of its own for the field's response): 8 s on one H100 GPU.", "pydefect, finite-size charge corrections, 18 runs: 2 to 3 s each on 4 vCPUs, summing to 38 s.", "Its runs, timed or not, include those on the perfect crystal, and the semilocal search for the defect's structures."]}}